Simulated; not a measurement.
{"formula": "Sr3Ni2As3", "space_group": "Cmcm", "property": "Bader charges", "method": {"name": "r²SCAN, with Bader's analysis of the density", "program": "our DFT code", "known_error": "In our tests on over 100 crystals, our DFT code's and VASP's mean charges of an element differed by 0.01 e in the median, and by about 0.3 e at most, in perchlorates, where our DFT code's match a calculation with all the electrons."}, "notes": ["Sites are numbered by element in the order of the structure's list, and are given only where an element's atoms differ by 0.05 e or more.", "A Bader charge is not an oxidation state: in a salt it's usually smaller, and in an alloy it also counts how the atoms share the space.", "Our own script averages the atoms' charges, and gives any maximum of the density on a bond between two like atoms of a non-metal or metalloid to those atoms.", "Electrons between the atoms, as in an electride, count as an atom's unless the density has a maximum there."], "structure": {"cell": {"a": 4.16, "b": 11.265, "c": 15.718}, "sites": [["Sr", "4c", 0, 0.0494, 0.25], ["Sr", "8f", 0, 0.3524, 0.0919], ["Ni", "8f", 0, 0.3647, 0.6224], ["As", "4c", 0, 0.7557, 0.25], ["As", "8f", 0, 0.0816, 0.0593]], "relaxed_in": "r²SCAN", "starting_structure": "a calculated one from the Alexandria database"}, "values": {"mean_charges_e": {"Sr": 1.37, "Ni": -0.35, "As": -1.14}, "charges_of_unlike_sites_e": {"Sr1": 1.31, "Sr2": 1.4, "As1": -1.37, "As2": -1.02}, "mean_basin_volumes_Å3": {"Sr": 19.3, "Ni": 18.7, "As": 29.6}}, "ground_state": {"method": "r²SCAN", "program": "our DFT code", "energy_above_hull_meV_per_atom": 92, "magnetic_order": "none"}, "run_times": {"this_property": ["Our DFT code, r²SCAN single point with Bader charges (16 atoms, 288 k-points): 37 s on 16 vCPUs (Intel Xeon)."]}}